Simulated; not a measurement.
{"formula": "La3O3(PO4)", "space_group": "C2/m", "property": "band gap", "method": {"name": "HSE06, without phonons or spin–orbit coupling, but for the values that name the coupling", "program": "dft", "known_error": "In our tests on crystals other than halides to which it gave 4 to 6 eV, HSE06 missed 14 measured band gaps by 0.4 eV on average, nearly always too narrow, and 28 edges of absorption by as much, either way."}, "structure": {"cell": {"a": 13.199, "b": 13.64, "c": 12.447, "beta": 108.94}, "sites": [["La", "4g", 0, 0.1826, 0], ["La", "8j", 0.0026, 0.1702, 0.3121], ["La", "8j", 0.1529, 0.33, 0.554], ["La", "8j", 0.1762, 0.3454, 0.2263], ["La", "8j", 0.181, 0.3452, 0.8915], ["P", "4i", 0.1655, 0, 0.2598], ["P", "4i", 0.1688, 0, 0.8813], ["P", "4i", 0.4946, 0, 0.6812], ["O", "4h", 0, 0.2178, 0.5], ["O", "4i", 0.0746, 0, 0.3148], ["O", "4i", 0.1828, 0, 0.7621], ["O", "4i", 0.2726, 0, 0.3602], ["O", "4i", 0.2819, 0, 0.9722], ["O", "4i", 0.384, 0, 0.7015], ["O", "4i", 0.4153, 0, 0.203], ["O", "8j", 0.0005, 0.4065, 0.615], ["O", "8j", 0.0007, 0.2805, 0.1631], ["O", "8j", 0.1088, 0.0932, 0.8952], ["O", "8j", 0.1556, 0.0934, 0.1874], ["O", "8j", 0.164, 0.2458, 0.7234], ["O", "8j", 0.1685, 0.27, 0.0554], ["O", "8j", 0.1719, 0.2516, 0.3871]], "relaxed_in": "r²SCAN", "starting_structure": "a calculated one from the Materials Project"}, "values": {"band_gap_eV": 5.57, "gap_type": "direct", "valence_top_at": "Γ", "conduction_bottom_at": "Γ", "least_direct_gap_eV": 5.57, "band_gap_with_spin_orbit_eV": 5.56}, "ground_state": {"method": "r²SCAN", "program": "dft", "energy_above_hull_meV_per_atom": 0, "band_gap_eV": 4.51, "magnetic_order": "none"}, "notes_on_the_results": {"notes": ["The gap with spin–orbit coupling is HSE06's, less the 0.01 eV that the coupling takes from the gap in r²SCAN on this structure.", "The remaining notes are on the crystal's structure and ground state.", "The crystal's relaxation began in space group Cm with 66 atoms in the primitive cell, and ended within 0.03 Å of the higher symmetry of space group C2/m."]}, "run_times": {"this_property": ["HSE06 single point with band energies (66 atoms, 9 k-points, bands at 5 k-points): 2.4 min on 32 vCPUs (Intel Xeon).", "r²SCAN+SOC single point with band energies (66 atoms, 12 k-points, with a search for the band edges over many further k-points): 1.9 min on 16 vCPUs (AMD EPYC).", "Together these used 1.8 vCPU-hours.", "Of these, the runs added for a study of the band edges with spin–orbit coupling (methods run: r²SCAN+SOC) used 30 vCPU-minutes.", "A calculation may also rest on runs that weren't added for it."]}}